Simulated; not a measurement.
{"formula": "BaPdTe", "space_group": "P6_3/mmc", "property": "band gap", "method": {"name": "HSE06, without phonons or spin–orbit coupling, but for the values that name the coupling", "program": "dft", "known_error": "In our tests on nine compounds of Pd, Pt or Ir without moments, none an oxide, fluoride or chloride, HSE06 missed the measured gap by 0.3 eV on average, either way."}, "notes": ["The change that spin–orbit coupling makes to the gap is from HSE06 made self-consistent with it."], "values": {"band_gap_eV": 0.65, "gap_type": "indirect", "valence_top_at": "Γ", "conduction_bottom_at": "M", "least_direct_gap_eV": 0.83, "least_direct_gap_at": "Γ", "band_gap_with_spin_orbit_eV": 0.55, "least_direct_gap_with_spin_orbit_eV": 0.74}, "structure": {"cell": {"a": 4.705, "c": 9.022}, "sites": [["Ba", "2a", 0, 0, 0], ["Pd", "2c", "1/3", "2/3", 0.25], ["Te", "2d", "1/3", "2/3", 0.75]], "relaxed_in": "r²SCAN+rVV10", "starting_structure": "a calculated one from the Alexandria database"}, "ground_state": {"method": "r²SCAN+rVV10", "program": "dft", "energy_above_hull_meV_per_atom": 48, "band_gap_eV": 0.26, "band_gap_with_spin_orbit_eV": 0.19, "magnetic_order": "none"}, "notes_on_the_results": {"notes": ["The coupling changes the ground state's gap by at most a third, and on average narrows its direct gaps by under a third of the least one, so the bands are taken not to be inverted by it."]}, "run_times": {"this_property": ["HSE06 single point with band energies, 2 runs (6 atoms, 108 k-points): 21 s (bands at 2 k-points) and 22 s (bands at 3 k-points) on 16 vCPUs (AMD EPYC).", "HSE06 single point (6 atoms, 108 k-points): 14 s on 16 vCPUs (AMD EPYC).", "HSE06+SOC single point (6 atoms, 108 k-points): 74 s on 16 vCPUs (AMD EPYC).", "HSE06+SOC single point with band energies (6 atoms, 108 k-points, bands at 3 k-points): 2.2 min on 16 vCPUs (AMD EPYC).", "Together these used 70 vCPU-minutes."]}}